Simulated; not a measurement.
{"material": "amorphous MgO on 3C-SiC", "family": "amorphous insulators on silicon, germanium and other cubic channels", "design": {"channel": "3C-SiC", "host": "Mg", "guest": null, "share": 0.4, "nitrogen": 0}, "what": "one periodic stack of amorphous MgO and 3C-SiC(001), with two interfaces", "formula": "Mg52C60O72Si70", "method": "A stack is periodic, with two abrupt interfaces on 3C-SiC(001), and has no native oxide, interlayer, hydrogen or fixed charge. Both of the channel's faces end in Si. The insulator has just enough extra anions to take the electrons of the faces' cut bonds. The insulator was melted and quenched between the faces by the learned potential PET-MAD, with every mass set to 25 u, under restraints that keep the channel whole, its back bonds free of anions, the anions apart and the film unpolarised. Then r²SCAN relaxed it for up to about eight steps at one k-point, with the channel's inner planes held, and lined up the two sides by the potentials at their atoms. The insulator's edges are medians over 6 cells of the glass alone, which PET-MAD quenched and r²SCAN relaxed. They are from PBE0 with 1/ε∞ of exact exchange, in one snapshot of PET-MAD's zero-point and 300 K vibrations. The channel's edges are HSE06's at r²SCAN's lattice, with the valence edge raised as spin–orbit coupling raises r²SCAN's. The code is our DFT code, but for the channel's lattice and spin–orbit shift and the glass's ε∞, which are VASP's.", "check_against_measurements": {"summary": "This method failed its check, against internal photoemission from one group on 12 channels and photoemission from seven groups on silicon. Between channels, a change in the insulator's conduction edge over the channel's valence edge was 0.68 eV off (root mean square), where 0.5 was allowed and predicting no change gives 0.70. A change of insulator was 0.69 eV off for electrons, against 0.64, and 0.87 for holes, against 0.92. Without silica, both were about twice as far off as predicting no change. Against internal photoemission, the conduction edges of insulators other than silica lay 0.5 eV too low on silicon, on average, and 0.5 eV too high on germanium. Barriers for holes were 0.7 eV too high on average, and Al₂O₃'s and HfO₂'s on silicon 0.9 to 2.3 eV too high. Nine of the alloy channels weren't compared, SiGe among them. The channel's gap, which the barrier for electrons subtracts, is unchecked, as are the density, the permittivity and the bonds.", "properties": {}}, "caveats": ["The potential feels no long-range field, and it sets where the ions near the interface end up, and so the interface's dipole. Melting eight pairs again in r²SCAN moved their mean barriers by up to 0.7 eV, and the standard errors leave that out.", "A stack has a gap if r²SCAN gives it over 0.3 eV at its one k-point. The others are averaged in, and the mean is unsound if they are the majority.", "By our own rule, a cell is partly crystallised if its cations' strongest Bragg peak is over half a perfect crystal's. Glassy ones have 0.15 to 0.4 of it, and some lie between.", "The hybrid's gaps of these glasses can miss those of real films by about 2 eV either way. Silica's is 9.9 eV against a measured 8.9 (Afanas'ev and Stesmans, 2000)."], "this_stack": {"electron_barrier_ev": 3.254, "hole_barrier_ev": 0.185, "r2scan_gap_at_one_k_point_ev": 0.951}, "mean_of_all_stacks": {"electron_barrier_ev": 2.566, "hole_barrier_ev": 0.873, "percent_with_a_gap": 100.0}, "partly_crystallised": false, "strongest_bragg_peak_of_the_cations": 0.3, "mean_atom_of_the_channel_faces": {"bonds_to_insulator_anions": 2.05, "bonds_to_insulator_cations": 0.05, "bonds_along_the_face": 0.0, "share_with_under_four_bonds": 0.0}, "largest_force_left_ev_angstrom": 0.078, "quench_ps": 14.1, "structure_from_learned_potential": {"lattice_angstrom": [[8.708, 4.354, 0.0], [-4.354, 8.708, 0.0], [0.0, 0.0, 30.236]], "sites_fractional": [["Si", 0.9796, 0.9936, 0.4265], ["Si", 0.2627, 0.0932, 0.4385], ["Si", 0.1756, 0.3966, 0.4383], ["Si", 0.5332, 0.51, 0.4346], ["Si", 0.3961, 0.801, 0.4459], ["Si", 0.7029, 0.9033, 0.4262], ["Si", 0.6228, 0.2066, 0.4311], ["Si", 0.9, 0.3004, 0.4239], ["Si", 0.8126, 0.607, 0.4247], ["Si", 0.0908, 0.6953, 0.4283], ["C", 0.2446, 0.2503, 0.4014], ["C", 0.3422, 0.9502, 0.4037], ["C", 0.4513, 0.6528, 0.4021], ["C", 0.5545, 0.3532, 0.3978], ["C", 0.6515, 0.056, 0.3942], ["C", 0.7524, 0.7536, 0.3923], ["C", 0.8538, 0.4528, 0.392], ["C", 0.9456, 0.1472, 0.392], ["C", 0.0446, 0.8467, 0.3942], ["C", 0.1454, 0.5423, 0.397], ["Si", 0.1015, 0.2, 0.3595], ["Si", 0.2009, 0.8994, 0.3612], ["Si", 0.3023, 0.5985, 0.3627], ["Si", 0.3987, 0.3005, 0.3625], ["Si", 0.4941, 0.0013, 0.3622], ["Si", 0.5959, 0.701, 0.3603], ["Si", 0.6993, 0.4008, 0.3583], ["Si", 0.7972, 0.1, 0.357], ["Si", 0.8997, 0.8001, 0.357], ["Si", 0.0034, 0.4995, 0.3577], ["C", 0.15, 0.05, 0.324], ["C", 0.45, 0.15, 0.324], ["C", 0.35, 0.45, 0.324], ["C", 0.65, 0.55, 0.324], ["C", 0.55, 0.85, 0.324], ["C", 0.85, 0.95, 0.324], ["C", 0.75, 0.25, 0.324], ["C", 0.05, 0.35, 0.324], ["C", 0.95, 0.65, 0.324], ["C", 0.25, 0.75, 0.324], ["Si", 0.0, 0.0, 0.288], ["Si", 0.3, 0.1, 0.288], ["Si", 0.2, 0.4, 0.288], ["Si", 0.5, 0.5, 0.288], ["Si", 0.4, 0.8, 0.288], ["Si", 0.7, 0.9, 0.288], ["Si", 0.6, 0.2, 0.288], ["Si", 0.9, 0.3, 0.288], ["Si", 0.8, 0.6, 0.288], ["Si", 0.1, 0.7, 0.288], ["C", 0.25, 0.25, 0.252], ["C", 0.35, 0.95, 0.252], ["C", 0.45, 0.65, 0.252], ["C", 0.55, 0.35, 0.252], ["C", 0.65, 0.05, 0.252], ["C", 0.75, 0.75, 0.252], ["C", 0.85, 0.45, 0.252], ["C", 0.95, 0.15, 0.252], ["C", 0.05, 0.85, 0.252], ["C", 0.15, 0.55, 0.252], ["Si", 0.1, 0.2, 0.216], ["Si", 0.2, 0.9, 0.216], ["Si", 0.3, 0.6, 0.216], ["Si", 0.4, 0.3, 0.216], ["Si", 0.5, 1.0, 0.216], ["Si", 0.6, 0.7, 0.216], ["Si", 0.7, 0.4, 0.216], ["Si", 0.8, 0.1, 0.216], ["Si", 0.9, 0.8, 0.216], ["Si", 1.0, 0.5, 0.216], ["C", 0.15, 0.05, 0.18], ["C", 0.45, 0.15, 0.18], ["C", 0.35, 0.45, 0.18], ["C", 0.65, 0.55, 0.18], ["C", 0.55, 0.85, 0.18], ["C", 0.85, 0.95, 0.18], ["C", 0.75, 0.25, 0.18], ["C", 0.05, 0.35, 0.18], ["C", 0.95, 0.65, 0.18], ["C", 0.25, 0.75, 0.18], ["Si", 0.0, 0.0, 0.144], ["Si", 0.3, 0.1, 0.144], ["Si", 0.2, 0.4, 0.144], ["Si", 0.5, 0.5, 0.144], ["Si", 0.4, 0.8, 0.144], ["Si", 0.7, 0.9, 0.144], ["Si", 0.6, 0.2, 0.144], ["Si", 0.9, 0.3, 0.144], ["Si", 0.8, 0.6, 0.144], ["Si", 0.1, 0.7, 0.144], ["C", 0.25, 0.25, 0.108], ["C", 0.35, 0.95, 0.108], ["C", 0.45, 0.65, 0.108], ["C", 0.55, 0.35, 0.108], ["C", 0.65, 0.05, 0.108], ["C", 0.75, 0.75, 0.108], ["C", 0.85, 0.45, 0.108], ["C", 0.95, 0.15, 0.108], ["C", 0.05, 0.85, 0.108], ["C", 0.15, 0.55, 0.108], ["Si", 0.0996, 0.2036, 0.0737], ["Si", 0.2009, 0.8966, 0.0728], ["Si", 0.2996, 0.599, 0.0694], ["Si", 0.4002, 0.3012, 0.0738], ["Si", 0.4991, 0.9974, 0.074], ["Si", 0.597, 0.6987, 0.0707], ["Si", 0.7036, 0.4023, 0.0713], ["Si", 0.8007, 0.1012, 0.0747], ["Si", 0.8984, 0.7978, 0.072], ["Si", 0.9987, 0.5015, 0.0689], ["C", 0.1503, 0.0511, 0.0405], ["C", 0.4536, 0.1501, 0.0403], ["C", 0.3503, 0.4432, 0.0342], ["C", 0.6509, 0.5503, 0.0324], ["C", 0.5413, 0.8511, 0.0349], ["C", 0.8477, 0.9521, 0.0393], ["C", 0.7574, 0.2476, 0.0377], ["C", 0.053, 0.3482, 0.0333], ["C", 0.943, 0.6536, 0.0291], ["C", 0.2477, 0.7504, 0.0303], ["Si", 0.9991, 0.0058, 0.0073], ["Si", 0.3018, 0.1021, 0.0087], ["Si", 0.2088, 0.3775, 0.997], ["Si", 0.5067, 0.474, 0.999], ["Si", 0.3917, 0.8233, 0.9933], ["Si", 0.6937, 0.9163, 0.0053], ["Si", 0.6063, 0.1905, 0.0064], ["Si", 0.9065, 0.2785, 0.999], ["Si", 0.7778, 0.6285, 0.9907], ["Si", 0.0877, 0.7264, 0.9948], ["O", 0.771, 0.2238, 0.6188], ["O", 0.9571, 0.1326, 0.9767], ["O", 0.0782, 0.6295, 0.5484], ["O", 0.6842, 0.5678, 0.4553], ["Mg", 0.2691, 0.7459, 0.8245], ["O", 0.1996, 0.3964, 0.7804], ["Mg", 0.0988, 0.4434, 0.5757], ["Mg", 0.483, 0.0046, 0.5048], ["O", 0.6437, 0.6342, 0.8525], ["O", 0.7474, 0.2103, 0.8807], ["O", 0.9632, 0.4981, 0.8615], ["O", 0.7682, 0.2638, 0.4536], ["O", 0.7772, 0.5781, 0.9395], ["O", 0.6233, 0.6798, 0.7137], ["Mg", 0.5175, 0.7941, 0.5686], ["O", 0.9547, 0.497, 0.6171], ["Mg", 0.9405, 0.8456, 0.7743], ["Mg", 0.6044, 0.5525, 0.5299], ["O", 0.2494, 0.4336, 0.6243], ["O", 0.8673, 0.118, 0.5318], ["O", 0.2925, 0.5793, 0.86], ["O", 0.1498, 0.7892, 0.7732], ["O", 0.3397, 0.6249, 0.7021], ["Mg", 0.4871, 0.5104, 0.847], ["Mg", 0.1942, 0.0893, 0.845], ["O", 0.6026, 0.5108, 0.6327], ["O", 0.1079, 0.2413, 0.5692], ["Mg", 0.5815, 0.1452, 0.5985], ["Mg", 0.1521, 0.7022, 0.7134], ["Mg", 0.2915, 0.9328, 0.764], ["Mg", 0.7216, 0.2572, 0.5231], ["O", 0.432, 0.3206, 0.7189], ["O", 0.2243, 0.7294, 0.4571], ["Mg", 0.348, 0.2427, 0.7765], ["O", 0.5887, 0.9859, 0.5581], ["O", 0.5267, 0.3026, 0.5579], ["Mg", 0.4041, 0.3049, 0.5058], ["O", 0.5679, 0.3245, 0.9769], ["O", 0.1037, 0.0447, 0.4587], ["Mg", 0.2343, 0.2172, 0.6214], ["Mg", 0.7715, 0.426, 0.6047], ["O", 0.1571, 0.7732, 0.6491], ["O", 0.4727, 0.5534, 0.9562], ["O", 0.5858, 0.938, 0.8764], ["O", 0.3447, 0.9794, 0.9767], ["O", 0.6495, 0.0545, 0.9773], ["O", 0.1314, 0.0677, 0.6504], ["O", 0.8691, 0.8218, 0.8831], ["Mg", 0.0682, 0.4411, 0.6666], ["O", 0.2366, 0.4291, 0.4864], ["O", 0.3573, 0.1183, 0.8819], ["O", 0.4155, 0.1341, 0.6334], ["O", 0.5224, 0.16, 0.7997], ["Mg", 0.3061, 0.6033, 0.9243], ["O", 0.855, 0.7393, 0.6621], ["Mg", 0.3415, 0.4861, 0.7471], ["Mg", 0.9966, 0.3868, 0.7533], ["Mg", 0.0521, 0.8298, 0.905], ["Mg", 0.6223, 0.6605, 0.7819], ["O", 0.1011, 0.6682, 0.9443], ["O", 0.205, 0.8874, 0.8682], ["Mg", 0.5417, 0.1823, 0.8642], ["Mg", 0.447, 0.4326, 0.6001], ["Mg", 0.9099, 0.2938, 0.8502], ["O", 0.0292, 0.5527, 0.7172], ["O", 0.0059, 0.2765, 0.6981], ["Mg", 0.8264, 0.0946, 0.7578], ["Mg", 0.8428, 0.6469, 0.8419], ["Mg", 0.7867, 0.9284, 0.5513], ["O", 0.4696, 0.7991, 0.6344], ["O", 0.3741, 0.968, 0.7083], ["O", 0.872, 0.3641, 0.9565], ["O", 0.8427, 0.9452, 0.4546], ["O", 0.9608, 0.977, 0.7247], ["O", 0.4476, 0.8156, 0.7873], ["O", 0.2622, 0.2278, 0.9763], ["O", 0.4007, 0.7784, 0.9419], ["O", 0.4151, 0.6071, 0.5648], ["O", 0.3922, 0.8165, 0.5021], ["Mg", 0.6794, 0.3752, 0.9183], ["O", 0.1907, 0.4403, 0.9478], ["Mg", 0.8851, 0.6125, 0.5274], ["Mg", 0.5634, 0.4842, 0.6973], ["O", 0.5575, 0.175, 0.4783], ["Mg", 0.9898, 0.7077, 0.6118], ["Mg", 0.8324, 0.6143, 0.7157], ["O", 0.8313, 0.6781, 0.7791], ["Mg", 0.0498, 0.1754, 0.5121], ["O", 0.7171, 0.7255, 0.546], ["Mg", 0.9748, 0.9126, 0.6621], ["Mg", 0.4613, 0.7869, 0.71], ["Mg", 0.8049, 0.2609, 0.6829], ["Mg", 0.6458, 0.3091, 0.7639], ["Mg", 0.9843, 0.5003, 0.9251], ["O", 0.9464, 0.6494, 0.4568], ["O", 0.6798, 0.145, 0.7171], ["Mg", 0.946, 0.1245, 0.5952], ["O", 0.787, 0.9659, 0.8041], ["O", 0.7454, 0.4246, 0.7151], ["Mg", 0.6614, 0.7096, 0.6492], ["O", 0.0257, 0.3297, 0.458], ["Mg", 0.2657, 0.6442, 0.5197], ["Mg", 0.294, 0.285, 0.9073], ["Mg", 0.6742, 0.7576, 0.9026], ["Mg", 0.3029, 0.9487, 0.6477], ["Mg", 0.3181, 0.6496, 0.6354], ["O", 0.7773, 0.4454, 0.5384], ["O", 0.2054, 0.1015, 0.7786], ["Mg", 0.4888, 0.1378, 0.696], ["O", 0.3139, 0.1269, 0.4883], ["O", 0.5152, 0.4839, 0.7833], ["Mg", 0.1059, 0.1131, 0.7156], ["O", 0.49, 0.3618, 0.8887], ["O", 0.1156, 0.2631, 0.8679], ["O", 0.8616, 0.2752, 0.7879], ["O", 0.7321, 0.789, 0.9734], ["O", 0.9253, 0.9204, 0.5978], ["Mg", 0.3917, 0.9365, 0.9], ["Mg", 0.7788, 0.0038, 0.8679], ["Mg", 0.1493, 0.4462, 0.8395], ["O", 0.5684, 0.8704, 0.4548], ["O", 0.4804, 0.4758, 0.4829], ["O", 0.0443, 0.8819, 0.9745], ["Mg", 0.5797, 0.9604, 0.8075]]}, "structure_after_r2scan": {"lattice_angstrom": [[8.708, 4.354, 0.0], [-4.354, 8.708, 0.0], [0.0, 0.0, 30.236]], "sites_fractional": [["Si", 0.981, 0.9937, 0.4264], ["Si", 0.2649, 0.0931, 0.4385], ["Si", 0.1775, 0.3964, 0.4379], ["Si", 0.5331, 0.5086, 0.4352], ["Si", 0.3971, 0.8004, 0.4457], ["Si", 0.7041, 0.9027, 0.4263], ["Si", 0.6233, 0.2054, 0.4316], ["Si", 0.901, 0.3002, 0.4244], ["Si", 0.8135, 0.6067, 0.425], ["Si", 0.0919, 0.6953, 0.4284], ["C", 0.2456, 0.25, 0.401], ["C", 0.3435, 0.9503, 0.4034], ["C", 0.4517, 0.6514, 0.4021], ["C", 0.5548, 0.3523, 0.3979], ["C", 0.6524, 0.0555, 0.3942], ["C", 0.7535, 0.7529, 0.3923], ["C", 0.8543, 0.4525, 0.3921], ["C", 0.9464, 0.1474, 0.392], ["C", 0.0453, 0.8467, 0.3941], ["C", 0.1458, 0.5427, 0.3967], ["Si", 0.1019, 0.2, 0.3598], ["Si", 0.2016, 0.8995, 0.3616], ["Si", 0.3027, 0.5985, 0.3631], ["Si", 0.3993, 0.3003, 0.3628], ["Si", 0.4948, 0.0013, 0.3626], ["Si", 0.5963, 0.7005, 0.3609], ["Si", 0.6995, 0.4005, 0.3589], ["Si", 0.7978, 0.1004, 0.3574], ["Si", 0.9002, 0.8003, 0.3573], ["Si", 0.0035, 0.4995, 0.358], ["C", 0.15, 0.05, 0.324], ["C", 0.45, 0.15, 0.324], ["C", 0.35, 0.45, 0.324], ["C", 0.65, 0.55, 0.324], ["C", 0.55, 0.85, 0.324], ["C", 0.85, 0.95, 0.324], ["C", 0.75, 0.25, 0.324], ["C", 0.05, 0.35, 0.324], ["C", 0.95, 0.65, 0.324], ["C", 0.25, 0.75, 0.324], ["Si", 0.0, 0.0, 0.288], ["Si", 0.3, 0.1, 0.288], ["Si", 0.2, 0.4, 0.288], ["Si", 0.5, 0.5, 0.288], ["Si", 0.4, 0.8, 0.288], ["Si", 0.7, 0.9, 0.288], ["Si", 0.6, 0.2, 0.288], ["Si", 0.9, 0.3, 0.288], ["Si", 0.8, 0.6, 0.288], ["Si", 0.1, 0.7, 0.288], ["C", 0.25, 0.25, 0.252], ["C", 0.35, 0.95, 0.252], ["C", 0.45, 0.65, 0.252], ["C", 0.55, 0.35, 0.252], ["C", 0.65, 0.05, 0.252], ["C", 0.75, 0.75, 0.252], ["C", 0.85, 0.45, 0.252], ["C", 0.95, 0.15, 0.252], ["C", 0.05, 0.85, 0.252], ["C", 0.15, 0.55, 0.252], ["Si", 0.1, 0.2, 0.216], ["Si", 0.2, 0.9, 0.216], ["Si", 0.3, 0.6, 0.216], ["Si", 0.4, 0.3, 0.216], ["Si", 0.5, 1.0, 0.216], ["Si", 0.6, 0.7, 0.216], ["Si", 0.7, 0.4, 0.216], ["Si", 0.8, 0.1, 0.216], ["Si", 0.9, 0.8, 0.216], ["Si", 1.0, 0.5, 0.216], ["C", 0.15, 0.05, 0.18], ["C", 0.45, 0.15, 0.18], ["C", 0.35, 0.45, 0.18], ["C", 0.65, 0.55, 0.18], ["C", 0.55, 0.85, 0.18], ["C", 0.85, 0.95, 0.18], ["C", 0.75, 0.25, 0.18], ["C", 0.05, 0.35, 0.18], ["C", 0.95, 0.65, 0.18], ["C", 0.25, 0.75, 0.18], ["Si", 0.0, 0.0, 0.144], ["Si", 0.3, 0.1, 0.144], ["Si", 0.2, 0.4, 0.144], ["Si", 0.5, 0.5, 0.144], ["Si", 0.4, 0.8, 0.144], ["Si", 0.7, 0.9, 0.144], ["Si", 0.6, 0.2, 0.144], ["Si", 0.9, 0.3, 0.144], ["Si", 0.8, 0.6, 0.144], ["Si", 0.1, 0.7, 0.144], ["C", 0.25, 0.25, 0.108], ["C", 0.35, 0.95, 0.108], ["C", 0.45, 0.65, 0.108], ["C", 0.55, 0.35, 0.108], ["C", 0.65, 0.05, 0.108], ["C", 0.75, 0.75, 0.108], ["C", 0.85, 0.45, 0.108], ["C", 0.95, 0.15, 0.108], ["C", 0.05, 0.85, 0.108], ["C", 0.15, 0.55, 0.108], ["Si", 0.0998, 0.2033, 0.0734], ["Si", 0.2011, 0.8965, 0.0724], ["Si", 0.3, 0.5988, 0.0692], ["Si", 0.4002, 0.301, 0.0736], ["Si", 0.499, 0.9975, 0.0736], ["Si", 0.5976, 0.6986, 0.0704], ["Si", 0.7036, 0.4022, 0.071], ["Si", 0.8009, 0.1013, 0.0743], ["Si", 0.8986, 0.7976, 0.0716], ["Si", 0.9991, 0.5017, 0.0686], ["C", 0.1502, 0.0511, 0.0406], ["C", 0.4534, 0.1499, 0.0404], ["C", 0.3507, 0.443, 0.0347], ["C", 0.6514, 0.5504, 0.0327], ["C", 0.5427, 0.8514, 0.0353], ["C", 0.8481, 0.9523, 0.0394], ["C", 0.7569, 0.2474, 0.0379], ["C", 0.0535, 0.3482, 0.0337], ["C", 0.9441, 0.6535, 0.0292], ["C", 0.2491, 0.7501, 0.0305], ["Si", 0.9992, 0.0062, 0.0071], ["Si", 0.3018, 0.1015, 0.0084], ["Si", 0.2094, 0.3778, 0.9971], ["Si", 0.5069, 0.4747, 0.9992], ["Si", 0.3947, 0.8227, 0.9932], ["Si", 0.6945, 0.9158, 0.0052], ["Si", 0.6058, 0.1909, 0.0063], ["Si", 0.9068, 0.2794, 0.9992], ["Si", 0.779, 0.6275, 0.9906], ["Si", 0.0892, 0.7263, 0.9947], ["O", 0.7769, 0.22, 0.6186], ["O", 0.9565, 0.1335, 0.977], ["O", 0.084, 0.6257, 0.5479], ["O", 0.684, 0.5684, 0.455], ["Mg", 0.2766, 0.7439, 0.8248], ["O", 0.2061, 0.3934, 0.781], ["Mg", 0.1067, 0.4418, 0.5764], ["Mg", 0.4849, 0.0021, 0.5057], ["O", 0.6484, 0.6319, 0.8536], ["O", 0.7548, 0.2088, 0.8821], ["O", 0.9673, 0.4961, 0.8619], ["O", 0.7691, 0.2628, 0.4538], ["O", 0.7789, 0.578, 0.9396], ["O", 0.6289, 0.6762, 0.7145], ["Mg", 0.5247, 0.791, 0.5701], ["O", 0.9608, 0.4941, 0.6168], ["Mg", 0.9479, 0.8427, 0.7751], ["Mg", 0.6087, 0.5501, 0.5307], ["O", 0.2558, 0.432, 0.6247], ["O", 0.8745, 0.115, 0.5317], ["O", 0.2977, 0.5768, 0.8604], ["O", 0.1559, 0.7864, 0.7742], ["O", 0.3451, 0.6228, 0.7033], ["Mg", 0.4925, 0.5074, 0.8471], ["Mg", 0.2008, 0.0894, 0.8459], ["O", 0.6091, 0.5081, 0.6326], ["O", 0.1167, 0.2397, 0.5692], ["Mg", 0.5861, 0.1415, 0.5993], ["Mg", 0.1576, 0.6992, 0.7144], ["Mg", 0.2964, 0.9305, 0.7648], ["Mg", 0.726, 0.2523, 0.5243], ["O", 0.4371, 0.3172, 0.7194], ["O", 0.2256, 0.7303, 0.4569], ["Mg", 0.3555, 0.2396, 0.777], ["O", 0.5939, 0.9834, 0.5581], ["O", 0.5303, 0.2982, 0.5585], ["Mg", 0.406, 0.3028, 0.5071], ["O", 0.5686, 0.3257, 0.9772], ["O", 0.1063, 0.0438, 0.4581], ["Mg", 0.2408, 0.2148, 0.6224], ["Mg", 0.778, 0.4222, 0.6051], ["O", 0.1625, 0.7704, 0.65], ["O", 0.4715, 0.5539, 0.9566], ["O", 0.5923, 0.9397, 0.8768], ["O", 0.3438, 0.9776, 0.9771], ["O", 0.6489, 0.054, 0.9777], ["O", 0.136, 0.0648, 0.6502], ["O", 0.8734, 0.8205, 0.8841], ["Mg", 0.0727, 0.4393, 0.6671], ["O", 0.2416, 0.429, 0.4852], ["O", 0.3628, 0.1186, 0.8835], ["O", 0.4207, 0.13, 0.6341], ["O", 0.5297, 0.1592, 0.8007], ["Mg", 0.3084, 0.6055, 0.9241], ["O", 0.8606, 0.7367, 0.6625], ["Mg", 0.3482, 0.4828, 0.7476], ["Mg", 0.0042, 0.3838, 0.7535], ["Mg", 0.057, 0.8304, 0.9049], ["Mg", 0.6283, 0.6583, 0.7825], ["O", 0.1045, 0.6687, 0.9444], ["O", 0.2124, 0.8854, 0.869], ["Mg", 0.548, 0.1802, 0.8653], ["Mg", 0.4526, 0.4309, 0.6005], ["Mg", 0.9153, 0.2915, 0.8504], ["O", 0.0342, 0.5505, 0.7176], ["O", 0.0125, 0.2732, 0.6982], ["Mg", 0.8338, 0.0909, 0.758], ["Mg", 0.8474, 0.6452, 0.8424], ["Mg", 0.7922, 0.9257, 0.5523], ["O", 0.4753, 0.7962, 0.6352], ["O", 0.379, 0.9652, 0.7091], ["O", 0.8741, 0.3666, 0.9571], ["O", 0.8441, 0.9451, 0.4541], ["O", 0.9693, 0.9733, 0.7254], ["O", 0.4533, 0.814, 0.7883], ["O", 0.2627, 0.228, 0.9766], ["O", 0.4089, 0.7791, 0.9419], ["O", 0.422, 0.6045, 0.5644], ["O", 0.3944, 0.8148, 0.5017], ["Mg", 0.6852, 0.3773, 0.9178], ["O", 0.1924, 0.4417, 0.9483], ["Mg", 0.8898, 0.609, 0.5291], ["Mg", 0.571, 0.4803, 0.6977], ["O", 0.5577, 0.1718, 0.4784], ["Mg", 0.9961, 0.7056, 0.6125], ["Mg", 0.8382, 0.6118, 0.7164], ["O", 0.8369, 0.6764, 0.7799], ["Mg", 0.0575, 0.1725, 0.5128], ["O", 0.7215, 0.7236, 0.5458], ["Mg", 0.9807, 0.9093, 0.6627], ["Mg", 0.4672, 0.7842, 0.7113], ["Mg", 0.811, 0.2569, 0.6832], ["Mg", 0.6537, 0.3064, 0.7647], ["Mg", 0.9882, 0.5, 0.9252], ["O", 0.9481, 0.6493, 0.4567], ["O", 0.6862, 0.1414, 0.7176], ["Mg", 0.9549, 0.1205, 0.596], ["O", 0.7929, 0.9629, 0.8043], ["O", 0.7523, 0.4209, 0.7154], ["Mg", 0.667, 0.7063, 0.6503], ["O", 0.028, 0.3302, 0.4578], ["Mg", 0.2707, 0.6429, 0.5201], ["Mg", 0.3, 0.2868, 0.9075], ["Mg", 0.677, 0.7587, 0.9025], ["Mg", 0.308, 0.9457, 0.6485], ["Mg", 0.3241, 0.6476, 0.6372], ["O", 0.7809, 0.4416, 0.5384], ["O", 0.2121, 0.0995, 0.7797], ["Mg", 0.4945, 0.1348, 0.6967], ["O", 0.315, 0.1256, 0.4883], ["O", 0.5219, 0.4813, 0.7837], ["Mg", 0.1131, 0.1103, 0.7156], ["O", 0.4965, 0.3609, 0.8896], ["O", 0.1211, 0.2628, 0.8691], ["O", 0.8696, 0.2716, 0.7882], ["O", 0.7334, 0.7883, 0.9737], ["O", 0.9333, 0.9162, 0.5977], ["Mg", 0.398, 0.9359, 0.8997], ["Mg", 0.7858, 0.003, 0.8677], ["Mg", 0.1539, 0.4447, 0.8396], ["O", 0.569, 0.8692, 0.4542], ["O", 0.4842, 0.4719, 0.4836], ["O", 0.0446, 0.8816, 0.9749], ["Mg", 0.5858, 0.9602, 0.8074]]}, "definitions": "The barrier for holes is the channel's valence edge less the insulator's, and that for electrons is the insulator's conduction edge less the channel's. By our own rule, the glass's valence edge passes over one filled level for every 20 anions, which in oxides usually puts it 0.2 to 0.7 eV under the highest, and with nitrogen can put it further. Its conduction edge passes over up to as many empty levels that are spread over fewer than ten atoms.", "run_times": ["r²SCAN and HSE06 on the channel's crystal in our DFT code (8 atoms): 9 s on 16 vCPUs (AMD EPYC).", "melt, quench and vibrations of the glass with PET-MAD, 6 runs (132 atoms): 2,167 to 2,276 s each on 4 vCPUs (AMD EPYC).", "r²SCAN relaxation of the glass in our DFT code, 6 runs (132 atoms): 111 to 925 s each on 16 vCPUs (AMD EPYC, Intel Xeon).", "levels of the glass in our DFT code, once with HSE06 and twice with dielectric-dependent PBE0, 6 runs (132 atoms): 323 to 548 s each on 16 vCPUs (AMD EPYC).", "melt and quench of the insulator on the channel with PET-MAD, 10 runs (254 atoms): 900 to 1,434 s each on 16 vCPUs (AMD EPYC, Intel Xeon).", "r²SCAN relaxation of the stack in our DFT code, 10 runs (254 atoms): 75 to 150 s each on 16 vCPUs (AMD EPYC, Intel Xeon)."]}